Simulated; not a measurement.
{"formula": "Fr2NiF5", "space_group": "P4/mmm", "property": "refractive index and optical absorption", "method": {"name": "r²SCAN+U by independent particles, moved to HSE06's gap, without excitons, local fields, phonons or spin–orbit coupling", "program": "dft", "known_error": "We have no test on magnets, and in our tests on 54 other crystals with direct gaps over 1.2 eV, it missed the refractive index measured below the gap by 3% on average."}, "notes": ["In a magnet one shift for all transitions is crude, and those within an ion's own shell, which colour many such crystals, are missing.", "The onsets share the error of HSE06's gap. In our tests on 44 magnetic insulators of 3d metals, HSE06 missed the measured gap, mostly an edge of absorption, by 0.7 eV on average, and was usually too wide.", "The remaining notes are on the crystal's structure and ground state.", "Nearly all the compounds of Fr from which the hull is built are copies of like elements' compounds, so a missing competing phase is likelier than usual.", "In our tests on five chlorides and bromides, the gap in r²SCAN with a U was up to 1.5 eV too narrow. We have tested no fluoride, whose gap may be several eV too narrow.", "r²SCAN+U can choose the wrong magnetic order, or give one to a crystal that really has none."], "caution": "Some of these results are doubtful; see the notes after them.", "values": {"refractive_index_at_long_wavelengths": 1.55, "electronic_permittivity": 2.41, "refractive_index_at_589_nm": 1.57, "refractive_index_at_589_nm_by_polarisation": {"across c": 1.58, "along c": 1.54}, "birefringence_at_long_wavelengths": 0.039, "birefringence_at_589_nm": 0.042, "abbe_number": 40, "onset_of_direct_absorption_at_1_per_μm_eV": 4.18, "onset_above_band_gap_eV": 0.56, "onset_of_direct_absorption_at_10_per_μm_eV": 5.13, "direct_absorption_at_589_nm_per_μm": 0, "efficiency_of_an_ideal_solar_cell_0.5_μm_thick_by_direct_absorption_percent": 0.0}, "structure": {"cell": {"a": 6.543, "c": 4.151}, "sites": [["Fr", "2e", 0, 0.5, 0.5], ["Ni", "1a", 0, 0, 0], ["F", "1b", 0, 0, 0.5], ["F", "4j", 0.1962, 0.1962, 0]], "relaxed_in": "r²SCAN+U (U = 2.4 eV on Ni)", "starting_structure": "a guess, made by putting other elements into another crystal's structure, with its cell estimated from like compounds, by learned potentials and a fit to DFT's volumes"}, "ground_state": {"method": "r²SCAN+U", "program": "dft", "energy_above_hull_meV_per_atom": 0, "magnetic_order": "antiferromagnetic"}, "notes_on_the_results": {"notes": ["Every transition is moved up by 1.76 eV, which makes the least direct gap 3.62 eV, as in HSE06. That is also its band gap, to within 0.02 eV.", "The transition across r²SCAN+U's least direct gap is forbidden or nearly so: its Kane energy 2|p|²/m is under 0.01 eV. The first transition at that point whose mean Kane energy is 1 eV or more lies 1.99 eV higher.", "Direct absorption that is under 1 per μm, but can still matter in a thick piece, begins at the least direct gap of 3.62 eV.", "Some polarisation reaches 1 per μm at 4.15 eV, but from 4.22 to 4.39 eV none does, and only at 5.56 eV do they all. By axis, it is first reached at 4.15 eV across c and 5.56 eV along c. In between, the strongest absorption falls back to 0.19 per μm, at 4.31 eV.", "Up to 11 eV, the mean ε₂, smoothed by 0.1 eV, has 5 peaks, of which the lowest in energy and the most prominent are 0.40 at 5.2 eV, 1.4 at 5.7 eV, 4.2 at 6.5 eV and 2.6 at 8.1 eV.", "A weaker band lies below the main absorption, and the onset at 1 per μm may be either's."]}, "run_times": {"this_property": ["HSE06 single point with band energies (16 atoms, 18 k-points, bands at 4 k-points, spin-polarised): 12 s on 32 vCPUs (AMD EPYC).", "r²SCAN+U single point with independent-particle optics, 2 runs (16 atoms, 96 k-points, spin-polarised): 30 s (1 k-point for the optics, 37 empty bands) and 12 min (77 empty bands, k·p interpolation between the k-points) on 4 vCPUs (AMD EPYC).", "Together these used 55 vCPU-minutes."]}}